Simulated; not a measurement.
{"formula": "K2ZnSb(SH)S3", "space_group": "P-1", "property": "relaxed structure and formation energy", "method": {"name": "r²SCAN", "program": "dft", "known_error": "On compounds other than oxides and halides in our tests, it missed measured formation enthalpies by 0.06 eV per atom and volumes by 1.6% on average. Its competing phases and elements may have used any of our builds. Put on one zero, their energies agreed within 0.13 meV per atom in nine of ten, but about one magnetic run in fifty ended in another state."}, "notes": ["A learned potential took the relaxation's first steps, and DFT finished it. No distortion of lower symmetry was looked for, except any that an order of spins or orbitals brings, so the crystal may be unstable against one.", "The values with spin–orbit coupling rest on a further run, with no atom moved. All the others leave it out.", "The hull is built from a list of measured and predicted phases of these elements, in the same method. Most of those were relaxed by a learned potential and then loosely by DFT, which in a few left the potential's cell as it was.", "A label such as K1 counts that element's sites, in the structure's order.", "Our list of phases has no other structure of this formula, so none was compared.", "The gap in r²SCAN is typically 20 to 30% too narrow, by our tests."], "values": {"formation_energy_eV_per_atom": -0.918, "energy_above_hull_meV_per_atom": 0, "cohesive_energy_eV_per_atom": 3.13, "band_gap_eV": 3.14, "gap_is_direct": false, "least_direct_gap_eV": 3.21, "density_g_per_cm3": 2.94, "volume_Å3_per_atom": 24.76, "magnetic_order": "none", "formation_energy_with_spin_orbit_eV_per_atom": -0.916, "band_gap_with_spin_orbit_eV": 3.11, "least_direct_gap_with_spin_orbit_eV": 3.18, "dimensions_of_bonding": 3, "is_polar": false, "nearest_neighbours_Å": {"H–S": 1.35, "Zn–S": 2.33, "Sb–S": 2.43, "K–S": 3.23}, "neighbours": {"K1": "7 S at 3.23 to 3.38 Å", "K2": "7 S at 3.24 to 3.49 Å", "Zn": "4 S at 2.33 to 2.37 Å [ZnS₄ tetrahedron, angles 98 to 116°]", "Sb": "3 S (1 at 2.43, 1 at 2.44 and 1 at 2.45 Å) [SbS₃ trigonal pyramid]", "H": "1 S at 1.35 Å, facing 1 S at 3.08 Å (S–H···S 148°, beyond van der Waals contact)", "S1 and S4": "1 Zn at 2.36 to 2.37 Å, 1 Sb at 2.43 to 2.44 Å (Zn–S–Sb 103 to 109°) and 4 K at 3.24 to 3.49 Å", "S2": "1 H at 1.35 Å, 1 Zn at 2.35 Å and 3 K (1 at 3.33, 1 at 3.37 and 1 at 3.44 Å)", "S3": "1 Zn at 2.33 Å, 1 Sb at 2.45 Å (Zn–S–Sb 97°) and 3 K (1 at 3.23, 1 at 3.32 and 1 at 3.42 Å)"}, "shortest_distances_of_other_pairs_Å": {"Zn–Sb": 3.58, "K–Sb": 3.59, "K–Zn": 3.87, "K–K": 3.91}, "lowest_mixture_of_other_formulas": [{"formula": "KSbS2", "space_group": "C2/c", "share_of_atoms": 0.444, "formation_energy_eV_per_atom": -0.871, "structure_is_from": "the Materials Project"}, {"formula": "KSH", "space_group": "P2_1/m", "share_of_atoms": 0.333, "formation_energy_eV_per_atom": -0.911, "structure_is_from": "the Materials Project"}, {"formula": "ZnS", "space_group": "F-43m", "share_of_atoms": 0.222, "formation_energy_eV_per_atom": -0.982, "structure_is_from": "the Materials Project"}], "energy_above_that_mixture_meV_per_atom": -9}, "structure": {"cell": {"a": 7.101, "b": 7.383, "c": 8.703, "alpha": 78.2, "beta": 89.04, "gamma": 86.51}, "sites": [["K", "2i", 0.205, 0.154, 0.0563], ["K", "2i", 0.268, 0.8866, 0.5828], ["Zn", "2i", 0.2617, 0.6241, 0.2147], ["Sb", "2i", 0.2523, 0.395, 0.6188], ["H", "2i", 0.4009, 0.6319, 0.9069], ["S", "2i", 0.0062, 0.8049, 0.2948], ["S", "2i", 0.2192, 0.6129, 0.9501], ["S", "2i", 0.3041, 0.3216, 0.3589], ["S", "2i", 0.4956, 0.1804, 0.7573]], "relaxed_in": "r²SCAN", "before_relaxation": {"source": "a calculated one from the Open Quantum Materials Database", "space_group": "P-1", "cell": {"a": 7.128, "b": 7.424, "c": 8.683, "alpha": 78.45, "beta": 89.15, "gamma": 86.75}, "sites": [["K", "2i", 0.2034, 0.1545, 0.0571], ["K", "2i", 0.2681, 0.8858, 0.5836], ["Zn", "2i", 0.2611, 0.6261, 0.2139], ["Sb", "2i", 0.2559, 0.3951, 0.6214], ["H", "2i", 0.4003, 0.6309, 0.9047], ["S", "2i", 0.0051, 0.8065, 0.2961], ["S", "2i", 0.217, 0.6099, 0.9469], ["S", "2i", 0.3116, 0.3246, 0.3579], ["S", "2i", 0.4958, 0.1749, 0.7596]]}}, "notes_on_the_results": {"notes": ["Through its 4 S, Zn shares corners with 3 Sb. Through its 3 S, Sb shares corners with 3 Zn. That count leaves out K.", "The formation energy is relative to bcc K, hcp Zn, rhombohedral Sb, H₂ molecules and orthorhombic S₈.", "No moments survive from a start with parallel spins.", "The band gap is indirect, from a point near k = (0.02, 0.17, 0.34) to the zone-boundary point k = (0, 0.5, 0). The least direct gap lies at the zone-boundary point k = (0, 0.5, 0). Here k is in the reciprocal axes of the conventional cell."]}, "run_times": {"relaxation_and_ground_state": ["The learned potential PET-MAD, first guess at the structure, which DFT may not use (18 atoms): 12 s on 4 vCPUs (AMD EPYC).", "r²SCAN single point, 2 runs (18 atoms): 9 s (24 k-points, spin-polarised) and 15 s (90 k-points) on 16 vCPUs (AMD EPYC).", "r²SCAN single point (18 atoms, 18 k-points): 15 s on 4 vCPUs (AMD EPYC).", "r²SCAN relaxation (18 atoms, 24 k-points, 6 steps): 16 s on 16 vCPUs (AMD EPYC).", "r²SCAN single point with band energies, 3 runs (18 atoms, 24 k-points): from 10 s (bands at 47 k-points) to 17 s (bands at 108 k-points) on 16 vCPUs (AMD EPYC), summing to 37 s.", "r²SCAN+SOC single point with band energies (18 atoms, 18 k-points, bands at 12 k-points): 15 s on 16 vCPUs (AMD EPYC).", "Together these used 26 vCPU-minutes."]}}